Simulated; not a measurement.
{"property": "binding of a point defect to a dislocation", "host": "GaAs", "host_structure": "zinc-blende", "dislocation": "perfect 60° dislocation", "burgers_vector": "1/2⟨110⟩, 4.01 Å long", "line": "⟨110⟩", "glide_plane": "{111}", "core": "As core", "form": "glide set, with a 5/7 ring and a single period (rings as seen along the line)", "defect": "Ge in place of As", "series": ["Substitutes for As, and its vacancy, at the perfect 60° dislocation (As core) in GaAs, by defect", "Ge in place of As at the dislocations of GaAs, by dislocation"], "definition": "The defect's energy in the perfect crystal less that at its best place found at the core, each over the same cell without it, so that a positive value means attraction. The defect is defined by the atoms added and removed, and may take any shape. The main value has the Fermi level at the middle of each method's own gap, and on each side the charge that HSE06 makes stable there, among those found. The cores' own bands keep their filling.", "cell": "A periodic cell of 576 atoms, 16.0 Å long along the line, has two straight dislocations of opposite sign. Each lies 20 Å from the nearest other, and the cell was strained to cancel its mean stress, except along the line. They were begun undissociated, and the cell is too small for widely split partials. The two cores are chemically unlike, and can carry opposite charges, which shifts each one's electrostatic potential. One dislocation takes the defect.", "method": "Plane-wave PAW DFT in our DFT code, at 0 K, with no vibrations or spin–orbit coupling. Every run has a cutoff of 330 eV (the middle of its fade, and below the program's default for many elements), with our DFT code's larger frozen core for As, and Gaussian smearing of 0.01 eV. r²SCAN relaxed the structures, at its own lattice. The values in HSE06 and a dielectric-dependent r²SCAN hybrid (8.6% exact exchange, which is 1/ε∞ in r²SCAN) are single points on those. Each supercell's energy follows our DFT code's search for lower electronic states, magnetic ones included. The reference is a perfect supercell of 576 atoms with the same length along the line. Forces are under 0.02 eV/Å, at the k-point (¼, ¼, ¼). Charged cells have Kumagai and Oba's correction, with r²SCAN's static permittivity (a mean of 13.7), and the two cells are aligned by the potential at the atoms farthest from the cores. A charge counts only where our own test finds its carriers bound to the defect, and not spread through the cell or along a core. A carrier that only a hybrid's own relaxation would trap is missed.", "search": "At the core the learned potential PET-MAD made 57 relaxations, from unlike sites and from random leaps. At each charge of the main search another learned potential relaxed 37 starts. DFT relaxed 20 structures: the lowest of those and some sites picked for their strain or bonding, and at other charges its own lowest and some with a bond opened. The perfect crystal was searched likewise, with 3 in DFT.", "known_errors": "This kind of calculation missed its small check against measurements. In Si, r²SCAN binds neutral O 44% and neutral B 90% more strongly than measured, and neutral Au 53% more weakly, though measurements average over sites. A weaker check of sites, mostly against images of nitride alloys, passed with 9 of 10: in eight cases in GaN, AlN and diamond (four from one experiment) r²SCAN puts the solute on the observed side of the core, as its size alone would, and in GaN it picks the dislocation that gathers more Al, but not the one that gathers more Mg. Binding energies in other hosts, and the charge levels, are unchecked. In 15 repeats, a cell with 1.8 times the atoms changed r²SCAN's binding by 0.025 eV (3%) on average, and by up to 0.08 eV (20%) for a charged dopant in GaAs. In 5, a longer line changed it by 0.016 eV (1%) on average. In 29 random cases, two searches from different seeds, one twice as wide and neither with exchanges of atoms, gave main values within 0.05 eV in 25. For a vacancy and an interstitial in SiC they differed by 0.6 and 0.7 eV (19 and 66%). In 6 cases the energy at some charge differed by over 0.1 eV, so the other charges and the levels are less sure. On 67 bindings in 14 semiconductors, r²SCAN in VASP differed by 0.024 eV (2%) on average, and at most by 0.18 eV (43%), for Cu in InP. That leaves out five in which VASP ended in another spin state, and those in which it gave no value. In 58 tests of r²SCAN, PBEsol and RPBE on small cells, these settings gave forces within 0.5% of those at 600 eV with the default cores.", "doubts": ["A charged defect's binding here includes the electrostatic potential of a charged line, which depends on the distance to the other core, and in a real crystal on its screening."], "charge": {"at_the_core": 1, "in_the_perfect_crystal": -1}, "binding_energy_eV": {"r²SCAN": 0.64, "HSE06": 0.76, "dielectric-dependent r²SCAN hybrid": 0.68}, "agreement": "All find attraction. They span 0.12 eV, or 17% of their mean size.", "by_charge": {"+3": {"r²SCAN at the core": "leaves holes in a band", "r²SCAN in the perfect crystal": "not calculated"}, "+1": {"r²SCAN at the core": "2 As + 2 Ga at 2.39–2.58 Å, 0.0 μB", "r²SCAN in the perfect crystal": "leaves holes in a band"}, "0": {"r²SCAN at the core": "3 Ga + 2 As at 2.44–2.97 Å, 1.0 μB, and metastable, as freeing carriers to a band gains 0.09 eV", "r²SCAN in the perfect crystal": "leaves holes in a band"}, "−1": {"r²SCAN at the core": "4 Ga at 2.43–2.53 Å, 0.0 μB", "r²SCAN in the perfect crystal": "4 Ga at 2.40 Å, 0.0 μB", "binding_eV": {"r²SCAN": 0.23, "HSE06": 0.25}}}, "charge_levels": {"about": "Transitions between the charges that count, in eV above the perfect crystal's valence edge, so with no shallow, hydrogen-like ones. HSE06 has only the charges that r²SCAN makes stable in or near its gap, at the core or in the crystal. The core's are given only within the window in which the clean core stays neutral, as judged by the clean array's bands and by opening or forming a bond to trap two carriers, with like trials of one. Here it's narrowed by a deeper trap, which separate runs found by relaxing a guest's charged form without the guest.", "r²SCAN": {"crystal's_gap": 0.96, "in_the_perfect_crystal": "none found", "window": [0.16, 0.72], "at_the_core": {"+1/−1": 0.68}, "binding_eV_with_the_Fermi_level_at_the_window's_ends": [1.28, 0.23]}, "HSE06": {"crystal's_gap": 1.36, "in_the_perfect_crystal": "none found", "window": [0.39, 1.08], "at_the_core": {"+1/−1": 0.94}, "binding_eV_with_the_Fermi_level_at_the_window's_ends": [1.34, 0.25]}}, "by_place": {"about": "r²SCAN's binding at each unlike place that it relaxed, with the charge −1 there and in the perfect crystal. It leaves out 2 where the defect didn't hold that charge or the other dislocation changed, which may be lower.", "columns": ["x from the core's middle (Å)", "y", "the clean site's volume (% over the crystal's)", "nearest atoms", "binding (eV)"], "rows": [[-1.8, 3.1, 9.4, "4 Ga at 2.43–2.53 Å", 0.23], [-1.5, -0.4, -3.2, "3 Ga + 1 As at 2.39–2.45 Å", 0.18], [10.1, 9.8, 0.2, "4 Ga at 2.40–2.41 Å", 0.06, "between the dislocations"], [0.5, -0.2, 8.7, "2 Ga + 1 As at 2.39–2.51 Å", -0.22], [0.7, -0.6, 8.7, "2 Ga + 2 As at 2.38–2.49 Å", -0.27], [-1.1, -3.7, -7.4, "4 Ga at 2.34–2.39 Å", -0.41]]}, "structures_in_r²SCAN": {"about": "Of the main states. Atoms are given in Å from the guest, with z along the line, and at the core y normal to {111}. The crystal's nearest neighbours are 2.45 Å apart. A Löwdin charge depends on its basis, and suits only a comparison of the two places.", "clean_core": {"period_ang": 4.01, "in_8.02_ang_of_line": {"rings_of_3_4_5_or_7_atoms": {"5": 2, "7": 6}, "atoms_without_their_four_usual_neighbours": {"As bonded to 1 As and 2 Ga": 2, "As bonded to 1 As and 3 Ga": 2}}, "shortest_and_longest_bonds_ang": {"Ga–As": [2.38, 2.63], "As–As": [2.46, 2.46]}, "least_and_greatest_bond_angle_deg": [83, 137]}, "at_the_core": {"ang_from_the_core's_middle": 0.8, "side": "the extra half-plane's (compressed)", "clean_site's_Voronoi_volume_percent_over_the_crystal's": 8.7, "clean_site's_neighbours": {"As": 1, "Ga": 2}, "electron's_potential_energy_at_the_clean_site_over_the_far_atoms'_eV": 0.31, "nearest_atoms": "2 As + 2 Ga at 2.39–2.58 Å", "ang_off_its_site": 1.44, "host_atoms_that_moved_over_0.3_bonds": 0, "Lowdin_charge_e": 0.05, "moment_added_to_the_cell_muB": 0.0, "charge_correction_eV": 0.06, "atoms": ["Ge 0.00 0.00 0.00", "As -2.38 0.17 0.10", "Ga 1.98 1.29 0.58", "Ga 0.42 -2.18 1.16", "As 0.09 -0.04 -2.58", "As 3.31 0.37 -1.28", "Ga -2.81 -2.24 -0.20", "Ga 0.51 -2.42 -2.65", "As 1.66 -3.17 -0.68", "Ga -3.21 1.24 -1.89", "Ga -3.03 1.27 2.16", "As -1.73 -3.09 1.73", "As 1.50 3.70 0.40", "Ga 2.08 1.17 -3.35", "As 3.21 0.37 2.62", "As -1.73 -3.16 -2.22", "As -2.14 0.13 -3.75", "Ga 3.77 -2.06 -0.91"]}, "in_the_perfect_crystal": {"nearest_atoms": "4 Ga at 2.40 Å", "ang_off_its_site": 0.0, "host_atoms_that_moved_over_0.3_bonds": 0, "Lowdin_charge_e": -0.16, "moment_added_to_the_cell_muB": 0.0, "charge_correction_eV": 0.05, "atoms": ["Ge 0.00 0.00 0.00", "Ga -1.13 0.80 1.96", "Ga -1.13 0.80 -1.96", "Ga 2.26 0.80 0.00", "Ga 0.00 -2.40 0.00", "As -0.01 0.01 4.01", "As -0.01 0.01 -4.01", "As 1.15 -3.28 2.00", "As 2.33 3.27 0.00", "As 3.48 0.01 2.00", "As -2.31 -3.28 0.00", "As -3.47 0.01 -2.02", "As -3.47 0.01 2.01", "As -1.16 3.27 2.01", "As 3.48 0.01 -2.00", "As -1.16 3.27 -2.02", "As 1.15 -3.28 -2.00"]}}, "run_times": ["r²SCAN relaxation of the host alone in the dipole's cell, with a search for lower electronic states, in our DFT code (576 atoms): 45 s on one H200.", "a search of a defect's sites and shapes, with the learned potential PET-MAD, 2 runs (576 atoms): 214 to 234 s each on 16 vCPUs (AMD EPYC, Intel Xeon).", "r²SCAN relaxation of the defect in the dipole's cell, with a search for lower electronic states, in our DFT code, 20 runs (576 atoms): 47 to 126 s each on one H100.", "relaxations with a learned potential, and not DFT, 7 runs (576 atoms): 3 to 11 s each on one shared H100.", "r²SCAN relaxation of the host after the guest has left, in the dipole's cell, with a search for lower electronic states, in our DFT code, 3 runs (576 atoms): 51 to 65 s each on one H100.", "HSE06 single point of the defect in the dipole's cell, with a search for lower electronic states, in our DFT code, 2 runs (576 atoms): 101 s each on one H100.", "HSE06 single point of the host alone in the dipole's cell, with a search for lower electronic states, in our DFT code (576 atoms): 92 s on one H200.", "r²SCAN relaxation of carriers that the clean core traps, in the dipole's cell, with a search for lower electronic states, in our DFT code (576 atoms): 54 s on one H200.", "r²SCAN relaxation of carriers that the clean core traps, in the dipole's cell, with a search for lower electronic states, in our DFT code, 7 runs (576 atoms): 51 to 119 s each on one H100.", "dielectric-dependent r²SCAN hybrid single point of the defect in the dipole's cell, with a search for lower electronic states, in our DFT code (576 atoms): 129 s on one H100.", "dielectric-dependent r²SCAN hybrid single point of the host alone in the dipole's cell, with a search for lower electronic states, in our DFT code (576 atoms): 111 s on one H200.", "r²SCAN relaxation of the host alone in the perfect supercell, with a search for lower electronic states, in our DFT code (576 atoms): 41 s on one H100.", "r²SCAN relaxation of the defect in the perfect supercell, with a search for lower electronic states, in our DFT code, 3 runs (576 atoms): 55 to 102 s each on one H100.", "HSE06 single point of the defect in the perfect supercell, with a search for lower electronic states, in our DFT code (576 atoms): 100 s on one H100.", "HSE06 single point of the host alone in the perfect supercell, with a search for lower electronic states, in our DFT code (576 atoms): 87 s on one H200.", "dielectric-dependent r²SCAN hybrid single point of the defect in the perfect supercell, with a search for lower electronic states, in our DFT code (576 atoms): 126 s on one H100.", "dielectric-dependent r²SCAN hybrid single point of the host alone in the perfect supercell, with a search for lower electronic states, in our DFT code (576 atoms): 114 s on one H200."]}